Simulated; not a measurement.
{"formula": "BaMoO4", "space_group": "Pnma", "property": "Bader charges", "method": {"name": "r²SCAN, with Bader's analysis of the density", "program": "our DFT code", "known_error": "In our tests on over 100 crystals, our DFT code's and VASP's mean charges of an element differed by 0.01 e in the median, and by about 0.3 e at most, in perchlorates, where our DFT code's match a calculation with all the electrons."}, "notes": ["A Bader charge is not an oxidation state: in a salt it's usually smaller, and in an alloy it also counts how the atoms share the space.", "Our own script averages the atoms' charges, and gives any maximum of the density on a bond between two like atoms of a non-metal or metalloid to those atoms.", "The remaining notes are on the crystal's structure and ground state.", "In a wide-gap oxide of Ti, V, Nb, Ta, Mo or W, the gap in r²SCAN is typically 0 to 15% below the measured edge of absorption, by our tests."], "caution": "The crystal's structure or ground state is in some doubt; see the notes after the results.", "values": {"mean_charges_e": {"Ba": 1.7, "Mo": 2.66, "O": -1.09}, "mean_basin_volumes_Å3": {"Ba": 24.6, "Mo": 10.9, "O": 16.7}}, "structure": {"cell": {"a": 9.087, "b": 5.952, "c": 7.575}, "sites": [["Ba", "4c", 0.1812, 0.25, 0.1612], ["Mo", "4c", 0.0551, 0.25, 0.6866], ["O", "4c", 0.1896, 0.25, 0.5201], ["O", "4c", 0.3752, 0.25, 0.9008], ["O", "8d", 0.0764, 0.0057, 0.8179]], "relaxed_in": "r²SCAN", "starting_structure": "a guess, made by putting other elements into another crystal's structure, and relaxing or resizing it with learned potentials"}, "ground_state": {"method": "r²SCAN", "program": "our DFT code", "energy_above_hull_meV_per_atom": 41, "magnetic_order": "none"}, "notes_on_the_results": {"notes": ["The remaining notes are on the crystal's structure and ground state.", "The crystal lies 41 meV per atom above another structure of this formula, a measured one (COD 2300459) in space group I4_1/a."]}, "run_times": {"this_property": ["Our DFT code, r²SCAN single point with Bader charges (24 atoms, 96 k-points): 14 s on 16 vCPUs (AMD EPYC)."]}}